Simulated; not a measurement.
{"formula": "Cu2Cr3NbS8", "space_group": "P222_1", "property": "relaxed structure and formation energy", "method": {"name": "r²SCAN", "program": "dft", "known_error": "On magnetic metals in our tests, it missed measured formation enthalpies by 0.08 eV per atom and volumes by 2% on average. Its competing phases and elements may have used any of our builds. Put on one zero, their energies agreed within 0.13 meV per atom in nine of ten, but about one magnetic run in fifty ended in another state."}, "notes": ["The hull is built from a list of measured and predicted phases of these elements, in the same method. Most of those were relaxed by a learned potential and then loosely by DFT, which in a few left the potential's cell as it was.", "In our tests the cohesive energies of 22 transition metals missed by 0.4 eV per atom on average, and a compound carries its elements' errors in proportion.", "The states at the Fermi level are averaged over about 0.1 eV.", "A label such as Cu1 counts that element's sites, in the structure's order.", "The formation energy is relative to fcc Cu, antiferromagnetic bcc Cr, bcc Nb and orthorhombic S₈.", "Without a U, r²SCAN can turn an insulating sulfide or selenide with moments into a metal, as r²SCAN did GaV₄S₈ in our tests, though most such metals had no gap in HSE06 either.", "r²SCAN can give a metal moments that are too large, or that the real one lacks, and can choose the wrong order."], "caution": "Some of these results are doubtful; see the notes after them.", "values": {"formation_energy_eV_per_atom": -0.948, "energy_above_hull_meV_per_atom": 2, "cohesive_energy_eV_per_atom": 4.4, "band_gap_eV": 0.0, "states_at_fermi_level_per_eV_per_atom": 0.23, "unenhanced_sommerfeld_coefficient_mJ_per_K2_per_mol_of_atoms": 0.53, "density_g_per_cm3": 4.28, "volume_Å3_per_atom": 17.54, "magnetic_order": "antiferromagnetic", "kind_of_order_is_decided_in_this_method": false, "net_moment_μB_per_formula_unit": 0.0, "dimensions_of_bonding": 3, "is_polar": false, "nearest_neighbours_Å": {"Cu–S": 2.24, "Cr–S": 2.37, "Nb–S": 2.4}, "neighbours": {"Cu1": "4 S (2 at 2.26 and 2 at 2.29 Å) [CuS₄ tetrahedron, angles 106 to 114°]", "Cu2": "4 S (2 at 2.24 and 2 at 2.26 Å) [CuS₄ tetrahedron, angles 105 to 115°]", "Cr1 and Cr2": "6 S at 2.37 to 2.46 Å [CrS₆ octahedron, angles 85 to 96°]", "Nb": "6 S (2 at 2.40, 2 at 2.45 and 2 at 2.56 Å) [NbS₆ octahedron, angles 84 to 95°]", "S1": "1 Cu at 2.29 Å, 2 Cr at 2.43 and 2.45 Å and 1 Nb at 2.45 Å", "S2": "1 Cu at 2.26 Å, 2 Nb at 2.40 and 2.56 Å and 1 Cr at 2.46 Å", "S3 and S4": "1 Cu at 2.24 to 2.26 Å and 3 Cr at 2.37 to 2.41 Å"}, "shortest_distances_of_other_pairs_Å": {"Cr–Nb": 3.44, "Cr–Cr": 3.49, "Nb–Nb": 3.5, "Cu–Cr": 4.0}, "lowest_mixture_of_other_formulas": [{"formula": "CuCr2S4", "space_group": "Fd-3m", "share_of_atoms": 0.75, "formation_energy_eV_per_atom": -0.89, "structure_is_from": "the Materials Project"}, {"formula": "CuNb2S4", "space_group": "Cm", "share_of_atoms": 0.25, "formation_energy_eV_per_atom": -1.129, "structure_is_from": "our own calculations"}], "energy_above_that_mixture_meV_per_atom": 2}, "structure": {"cell": {"a": 7.099, "b": 9.907, "c": 6.982}, "sites": [["Cu", "2c", 0, 0.1137, 0.25], ["Cu", "2d", 0.5, 0.3632, 0.25], ["Cr", "2a", 0.5013, 0, 0], ["Cr", "4e", 0.2513, 0.2492, 0.7525], ["Nb", "2b", 0.0199, 0.5, 0], ["S", "4e", 0.0037, 0.2533, 0.5114], ["S", "4e", 0.2479, 0.4978, 0.7456], ["S", "4e", 0.2673, 0.0098, 0.7514], ["S", "4e", 0.4983, 0.2412, 0.5197]], "relaxed_in": "r²SCAN", "before_relaxation": {"source": "a calculated one from the Materials Project", "space_group": "P222_1", "cell": {"a": 7.164, "b": 9.84, "c": 7.017}, "sites": [["Cu", "2c", 0, 0.1129, 0.25], ["Cu", "2d", 0.5, 0.3611, 0.25], ["Cr", "2a", 0.5008, 0, 0], ["Cr", "4e", 0.2495, 0.2513, 0.7541], ["Nb", "2b", 0.0254, 0.5, 0], ["S", "4e", 0.0028, 0.2497, 0.5158], ["S", "4e", 0.2466, 0.4997, 0.742], ["S", "4e", 0.2707, 0.0091, 0.7507], ["S", "4e", 0.4971, 0.2421, 0.5238]]}}, "notes_on_the_results": {"notes": ["DFT reaches this structure both by itself and after a learned potential has taken the relaxation's first steps. No distortion of lower symmetry was looked for, except any that an order of spins or orbitals brings, so the crystal may be unstable against one.", "Through its 4 S, Cu1 shares corners with 10 Cr and 2 Nb. Through its 4 S, Cu2 shares corners with 8 Cr and 4 Nb. Through its 6 S, Cr1 shares edges with 6 Cr, and corners with 6 Cu. Through its 6 S, Cr2 shares edges with 4 Cr and 2 Nb, and corners with 6 Cu. Through its 6 S, Nb shares edges with 4 Cr and 2 Nb, and corners with 6 Cu.", "Another structure of this formula, one from the Materials Project in space group C2, lies 1 meV per atom below the crystal, which counts as a tie, and has nearly the same volume.", "The magnetic order is undecided, since the lowest states are too close to rank with confidence."]}, "run_times": {"relaxation_and_ground_state": ["The learned potential PET-OMat, first guess at the structure, which DFT may not use (28 atoms): 13 s on 4 vCPUs (AMD EPYC).", "r²SCAN single point, 2 runs (28 atoms, 24 k-points, spin-polarised): 60 to 68 s each on 4 vCPUs (AMD EPYC).", "r²SCAN single point, 34 runs: from 12 s (28 atoms, 96 k-points, light settings) to 2.0 min (56 atoms, 96 k-points, spin-polarised) on 16 vCPUs (AMD EPYC), summing to 28 min.", "r²SCAN relaxation, 5 runs (spin-polarised): from 41 s (28 atoms, 36 k-points, 5 steps) to 2.9 min (28 atoms, 192 k-points, 5 steps) on 16 vCPUs (AMD EPYC), summing to 9.4 min.", "r²SCAN single point with band energies (56 atoms, 96 k-points, bands at 84 k-points, spin-polarised): 4.9 min on 16 vCPUs (AMD EPYC).", "Together these used 11 vCPU-hours."]}}